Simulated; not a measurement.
{"formula": "RaCuAmS3", "space_group": "Cmcm", "property": "electric field gradients and quadrupole couplings", "method": {"name": "r²SCAN", "program": "dft", "known_error": "In our tests on 74 crystals, none a known magnet or with a U, 83 quadrupole couplings lay typically 10% from the measured ones, but small ones can be far off, and in four salts with nearly degenerate d orbitals Fe's Mössbauer splittings were mostly 1.6 to 3 times too large."}, "notes": ["The gradients are for atoms at rest. Vzz is the tensor's principal value of largest size. A coupling is the size of eQVzz/h, for the isotope's tabulated quadrupole moment Q (Stone, IAEA, INDC(NDS)-0833, 2021). A site's number counts its element's sites in the structure's order.", "Spin–orbit coupling is left out, which can move the gradients at and beside Am. In our tests it moved some heavy elements' by next to nothing, and Bi's in Bi₂Se₃ by over half.", "We haven't compared a gradient at Ra with measurement, so the known error doesn't cover it.", "The gradients are those of the magnetic state, whose order, uneven filling of the orbitals or slight distortion can give a site a gradient or an asymmetry that the structure's symmetry forbids. Where it makes a site's atoms differ, the largest is given. An NQR line leaves out the hyperfine field of that order, which would split it.", "The remaining notes are on the crystal's structure and ground state.", "Nearly all the compounds of Am and Ra from which the hull is built are copies of like elements' compounds, so a missing competing phase is likelier than usual.", "A partly filled 5f shell has several states in r²SCAN, and a calculation can end in one that is up to 0.1 eV per atom above the lowest, with another gap and another ranking of the magnetic orders. In our tests against measurement, r²SCAN bound trivalent americium too weakly, by about 0.8 eV for each Am atom, and tetravalent by 0.4. So it can make americium divalent where it really isn't.", "The ground state's moments on americium are the spins alone, without the orbital moments that spin–orbit coupling brings. In trivalent americium, the usual kind, the orbital moment cancels the spin, so americium may really have no moment.", "r²SCAN puts the filled 5f levels of americium too high and the empty ones too low, which can close a gap, and then makes its magnetic order unreliable.", "r²SCAN can give a metal moments that are too large, or that the real one lacks, and can choose the wrong order."], "caution": "Some of these results are doubtful; see the notes after them.", "structure": {"cell": {"a": 4.111, "b": 13.777, "c": 10.508}, "sites": [["Ra", "4c", 0, 0.2581, 0.25], ["Cu", "4c", 0, 0.5357, 0.25], ["Am", "4a", 0, 0, 0], ["S", "4c", 0, 0.9431, 0.25], ["S", "8f", 0, 0.3691, 0.5672]], "relaxed_in": "r²SCAN", "starting_structure": "a guess, made by putting other elements into another crystal's structure, with its cell estimated from like compounds, by learned potentials and a fit to DFT's volumes"}, "values": {"sites": {"Ra": {"Vzz_1e21_V_per_m2": -7.07, "asymmetry": 0.88}, "Cu": {"Vzz_1e21_V_per_m2": -1.83, "asymmetry": 0.24, "Vzz_axis": "along c", "isotope": "63Cu", "quadrupole_coupling_size_MHz": 9.72, "highest_NQR_line_MHz": 4.9}, "Am": {"Vzz_1e21_V_per_m2": null}, "S1": {"Vzz_1e21_V_per_m2": 4.28, "asymmetry": 0.79, "isotope": "33S", "quadrupole_coupling_size_MHz": 7.17, "highest_NQR_line_MHz": 3.94}, "S2": {"Vzz_1e21_V_per_m2": 4.9, "asymmetry": 0.18, "isotope": "33S", "quadrupole_coupling_size_MHz": 8.22, "highest_NQR_line_MHz": 4.13}}}, "ground_state": {"method": "r²SCAN", "program": "dft", "energy_above_hull_meV_per_atom": 0, "magnetic_order": "ferromagnetic", "kind_of_order_is_decided_in_this_method": false}, "notes_on_the_results": {"notes": ["In 10²¹ V/m², Vzz comes out as +10.1 (asymmetry 0.61) at Am. That isn't given as a value, since the f shell may be partly filled, and this calculation can't be relied on for which of its orbitals are filled.", "By Löwdin's projections, Cu's d orbitals hold 9.74 electrons, and dxy + dx²−y² − (dxz + dyz)/2 − dz² is +0.03, with z along the axis of Vzz. These counts move charge from anions to cations, so they compare only between sites with like neighbours, and to about 0.03 electron. A positive imbalance makes Vzz more positive, but uneven p orbitals, which aren't counted, often outweigh it.", "At Ra, S1 and S2, a coarser mesh of k-points may change the gradient by up to a quarter, or by 0.04 × 10²¹ V/m² where it is small.", "Where the asymmetry is near 1, Vzz's sign and axis say little.", "The remaining notes are on the crystal's structure and ground state.", "The magnetic order is undecided, since the lowest states are too close to rank with confidence.", "Spin–orbit coupling takes the ground state's density of states at the Fermi level from 0.44 to 0.57 per eV per atom."]}, "run_times": {"this_property": ["r²SCAN single point with electric field gradients, 2 runs (12 atoms, spin-polarised): 98 s (288 k-points) and 3.5 min (648 k-points) on 16 vCPUs (Intel Xeon).", "r²SCAN single point (12 atoms, 288 k-points, spin-polarised): 1.8 min on 16 vCPUs (Intel Xeon).", "Together these used 1.8 vCPU-hours."]}}